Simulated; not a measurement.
{"formula": "Mn3FeSe6", "space_group": "R3", "property": "magnetic ground state among collinear orders", "method": {"name": "r²SCAN", "program": "dft", "known_error": "On metals of V to Ni other than oxides and halides in our tests, it told rightly whether a magnet has a net moment or is an antiferromagnet in 82 of 96, made strong magnets' net moments 14% too large on average, and gave moments to 13 of 22 that have no magnetic order. Its competing phases and elements may have used any of our builds. Put on one zero, their energies agreed within 0.13 meV per atom in nine of ten, but about one magnetic run in fifty ended in another state."}, "notes": ["The moments are spins alone, and a site's is that within a sphere whose radius is about 0.4 of its atom's shortest bond.", "A label such as Mn1 counts that element's sites, in the structure's order.", "The polarisation is averaged over about 0.1 eV.", "Without a U, r²SCAN can turn an insulating sulfide or selenide with moments into a metal, as r²SCAN did GaV₄S₈ in our tests, though most such metals had no gap in HSE06 either.", "r²SCAN can give a metal moments that are too large, or that the real one lacks, and can choose the wrong order."], "caution": "Some of these results are doubtful; see the notes after them.", "structure": {"cell": {"a": 6.434, "c": 17.24}, "sites": [["Mn", "3a", 0, 0, 0], ["Mn", "3a", 0, 0, 0.187], ["Mn", "3a", 0, 0, 0.4999], ["Fe", "3a", 0, 0, 0.6879], ["Se", "9b", 0.018, 0.3534, 0.7588], ["Se", "9b", 0.0189, 0.6647, 0.2598]], "relaxed_in": "r²SCAN", "starting_structure": "a calculated one from the Alexandria database"}, "values": {"magnetic_order": "ferrimagnetic", "kind_of_order_is_decided_in_this_method": true, "net_moment_μB_per_formula_unit": 7.0, "magnetisation_T": 0.4, "site_moments_μB": {"Mn1": 3.81, "Mn2": 3.84, "Mn3": 3.84, "Fe": -3.58, "Se1": -0.17, "Se2": -0.2}, "spin_polarisation_at_fermi_level_percent": 100, "whole_band_gap_of_the_insulating_spin_eV": 1.22, "list_of_orders": [{"order": "the ground state's order (spins opposed in none of the Mn1–Mn2 pairs at 3.22 Å, all of the Fe–Mn3 pairs at 3.24 Å, none of the Mn2–Mn3 pairs at 3.73 Å, all of the Fe–Mn2 pairs at 4.69 Å, none of the Mn1–Mn3 pairs at 4.70 Å and all of the Fe–Mn2 pairs at 4.71 Å)", "energy_meV_per_magnetic_atom": -124}, {"order": "spins opposed in all of the Mn1–Mn2 pairs at 3.22 Å, none of the Fe–Mn3 pairs at 3.24 Å, all of the Mn2–Mn3 pairs at 3.73 Å, all of the Fe–Mn2 pairs at 4.69 Å, none of the Mn1–Mn3 pairs at 4.70 Å and all of the Fe–Mn2 pairs at 4.71 Å", "energy_meV_per_magnetic_atom": -23}, {"order": "spins opposed in all of the Mn1–Mn2 pairs at 3.22 Å, all of the Fe–Mn3 pairs at 3.24 Å, none of the Mn2–Mn3 pairs at 3.73 Å, all of the Fe–Mn2 pairs at 4.69 Å, all of the Mn1–Mn3 pairs at 4.70 Å and all of the Fe–Mn2 pairs at 4.71 Å", "energy_meV_per_magnetic_atom": -15.7}, {"order": "parallel spins", "energy_meV_per_magnetic_atom": 0}]}, "ground_state": {"method": "r²SCAN", "program": "dft", "energy_above_hull_meV_per_atom": 68}, "notes_on_the_results": {"notes": ["By their coarse meshes of k-points, the list's energies can be several meV off.", "Spins are parallel out to 3.22 Å, and opposed in all of the Fe–Mn3 pairs at 3.24 Å and in none of the Mn2–Mn3 pairs at 3.73 Å.", "This is the lowest state found from 47 collinear starts. The list's distances and energies, per Mn or Fe atom, are from rougher runs with fewer k-points, on one structure close to the final one. With the two compared states relaxed and with the full k-points, this state lies 103 meV per Mn or Fe atom below parallel spins. The list leaves out further states, from −6.3 up.", "The Mn and Fe ions lie on a symmetry axis and, by a rough count from the net moment, may have their d level partly filled, and no run started from a Jahn–Teller distortion that alternates from ion to ion. So r²SCAN could have missed a gap that needs such a distortion, or an order of the orbitals or charges.", "It is a half-metal, with its gap in the minority spin."]}}